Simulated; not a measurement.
{"formula": "AgCuAl2Se4", "space_group": "I-42m", "property": "point defect", "of": {"defect": "F on Se's site"}, "method": {"name": "r²SCAN supercell at one k-point, searched from several starting structures in PBEsol, corrected for its size, and set against HSE06's band edges", "program": "VASP 6.6.1, with our DFT code for the band edges and the permittivity, and pydefect 0.10.1 for the correction", "known_error": "Twenty donors' levels were 0.15 eV from measured ones on average, but the seven deeper than 0.1 eV were 0.4 off and the worst 1.4; formation energies were 0.5 eV off for Schottky and Frenkel pairs, nearly all in halides, and a like calculation of neutral oxygen vacancies was 0.8 eV off."}, "notes": ["Charges from +1 to −1 were calculated, in a supercell of 48 atoms whose images lie 10.6 Å apart. There, at one mean-value k-point, away from Γ, VASP relaxed nine defect structures with PBEsol, and then, with r²SCAN, the best at each charge that the defect held. A relaxation stops, often at its first step in the second functional, once it is predicted to gain under 4 meV more in the first or 8 meV in the second, and that gain is counted. One that runs out of steps may have up to 50 meV left. The size correction (after Kumagai and Oba) uses a static permittivity of 8.3 to 8.9 by axis.", "F₂ is taken as no richer than at 1000 K and 1 bar, and all else is at 0 K.", "Only the nearest neighbours are listed, so longer bonds may be left out.", "The remaining notes are on the crystal's structure and ground state.", "r²SCAN puts Cu's and Ag's filled d levels too high, so such a compound's gap is typically 0.6 to 1.1 eV too narrow, and can close."], "caution": "Some of these results are doubtful; see the notes after them.", "structure": {"cell": {"a": 5.595, "c": 11.775}, "sites": [["Ag", "2a", 0, 0, 0], ["Cu", "2b", 0, 0, 0.5], ["Al", "4d", 0, 0.5, 0.25], ["Se", "8i", 0.2346, 0.2346, 0.368]], "relaxed_in": "r²SCAN", "starting_structure": "a calculated one from the Alexandria database"}, "values": {"host_band_gap_eV": 1.75, "stable_charges": [1, -1], "transition_levels": [{"charges": "+1/-1", "above_valence_band_eV": 1.07, "below_conduction_band_eV": 0.67}], "formation_energy_with_fermi_level_at_valence_band_top_eV": {"+1": 1.17, "0": 2.68, "-1": 3.32}, "formation_energy_with_fermi_level_in_mid_gap_eV": 2.04, "growth_for_these_energies": {"favours_the_defect": "most", "chemical_potentials_from_elements_at_0_K_eV": {"F": -4.76, "Se": -0.89}, "in_equilibrium_with": ["the phases into which the crystal would decompose, in its place", "elemental Ag", "solid AgAlSe₂ from the Materials Project", "solid CuAlSe₂ from the Materials Project", "solid AlF₃ from the Materials Project", "solid CuAl₅Se₈ (structure by analogy)"]}}, "ground_state": {"method": "r²SCAN", "program": "our DFT code", "energy_above_hull_meV_per_atom": 34, "magnetic_order": "none"}, "notes_on_the_results": {"notes": ["Aligned by the mean electrostatic potential, HSE06's valence-band top lies 0.59 eV below r²SCAN's, and its conduction-band bottom 0.07 eV above r²SCAN's, whose gap is 1.09 eV with the supercell's settings. Unless it is said below, a deep level stays put while those edges move, so its depth changes by that edge's shift.", "The level (+1/−1) takes more than one electron at once (negative U), and there the charge 0 lies 0.43 eV higher.", "At a charge of +1, it has 2 Al at 1.87 Å, where Se had 1 Cu at 2.42 Å, 2 Al at 2.42 Å and 1 Ag at 2.61 Å (of which 1 Ag is now 3.91 Å away and 1 Cu is now 3.97 Å away), and lies 1.0 Å off the site, and one Cu atom has moved 0.8 Å away from the defect's site. At a charge of −1, it has 2 Al at 1.74 to 2.02 Å, where Se had 1 Cu at 2.42 Å, 2 Al at 2.42 Å and 1 Ag at 2.61 Å (of which 1 Ag is now 2.98 Å away and 1 Cu is now 3.03 Å away), and lies 1.5 Å off the site, and one Cu atom has moved 1.2 Å off its site.", "These energies put the crystal 34 meV per atom above its competing phases of other formulas, so it is taken as level with them, which narrows the chemical potentials' range or fixes them.", "The following capture's numbers are only for information, and aren't settled, since its level may in truth be shallow. At a charge of 0 the defect can capture an electron from the conduction-band bottom, which frees 1.10 eV. The atoms then rearrange, by 14.4 amu^½ Å in mass-weighted distance, and give 1.16 eV to phonons, which is more than that, so it gives off no light. Of that relaxation, 0.07 eV is the correction for the cell's size, mostly for the ions' polarisation beyond it. The motion and its forces are only those within the cell. An atom moves by 1.5 Å or more, so that distance is too long if a like site lies nearer. By the forces that set off that motion, the phonons' mean energy is 17 meV, and so the Huang–Rhys factor is 66. The two states' parabolas cross 0.00 eV up, which is the classical barrier to capture without light. Any error in HSE06's gap passes into these energies. This capture is at the level (0/−1), 0.64 eV above the valence-band top and 1.10 eV below the conduction-band bottom. That isn't among the levels above, since the state at a charge of 0 misses being stable by 0.43 eV where it comes nearest. In that state, with one unpaired electron and 42% of the atoms' spin on one Al and one Ag, it has 2 Al at 1.77 to 1.97 Å, where Se had 1 Cu at 2.42 Å, 2 Al at 2.42 Å and 1 Ag at 2.61 Å (of which 1 Ag is now 2.85 Å away and 1 Cu is now 3.68 Å away), and lies 1.1 Å off the site."]}, "run_times": {"this_property": ["Our DFT code, r²SCAN single point (8 atoms, 75 k-points): 11 s on 4 vCPUs (Intel Xeon Platinum 8488C).", "Our DFT code, HSE06 single point (8 atoms, 75 k-points): 35 s on 16 vCPUs (Intel Xeon).", "Our DFT code, r²SCAN single point with band energies (8 atoms, 147 k-points, bands at 4 k-points): 12 s on 4 vCPUs (Intel Xeon).", "Our DFT code, r²SCAN DFPT Γ-point phonons, permittivity and Born charges with their ground state (8 atoms, 147 k-points, 8×8×8 k-mesh for the density and further k-points of its own for the field's response): 3.2 min on 4 vCPUs (Intel Xeon 6975P-C).", "pydefect, finite-size charge corrections, 10 runs: 2 to 3 s each on 4 vCPUs (Intel Xeon), summing to 27 s.", "Its runs, timed or not, include those on the perfect crystal, and any on an element, but not those behind its hull of competing phases."]}}